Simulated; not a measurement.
{"formula": "ZrO2", "space_group": "P2_1/c", "property": "the elastic constants, and the bulk, shear and Young's moduli", "method": {"name": "small strains, starting from the crystal as relaxed in PBE+D3", "program": "our DFT code", "run_in": "PBE+D3", "as_run": ["Our DFT code strained the relaxed crystal, in PBE+D3."], "by_quantity": ["bulk modulus: PBE+D3, Hill's mean"], "in_general": "The cell is strained slightly along each independent direction, its atoms are relaxed, and the elastic constants are read from the stresses, in the ground state's own method and magnetic order. The moduli are Hill's means for a dense polycrystal at 0 K. They say how a perfect crystal gives at first, and nothing of when it yields or breaks. Our DFT code, VASP or ABINIT gives the forces and stresses, and our own scripts fit the constants to them. Outside our DFT code they also relax the atoms, and they correct VASP's stress for its cutoff."}, "notes": ["Our DFT code strained the relaxed crystal, in PBE+D3."], "values": {"bulk_modulus_in_GPa": 172, "shear_modulus_in_GPa": 87, "Young's_modulus_in_GPa": 223}, "structure": {"cell": {"a": 5.148, "b": 5.233, "c": 5.322, "beta": 99.45}, "sites": [["Zr", "4e", 0.2233, 0.0429, 0.2903], ["O", "4e", 0.0517, 0.7422, 0.5212], ["O", "4e", 0.43, 0.164, 0.6587]], "relaxed_in": "PBE+D3", "starting_structure": "a measured one from the Crystallography Open Database"}, "notes_on_the_results": {"notes": ["Elastic constants in GPa (atoms relaxed under strains of about 1%, x along a and y in the plane of a and b): C₁₁ = 296, C₁₂ = 164, C₁₃ = 77.8, C₂₂ = 385, C₂₃ = 149, C₃₃ = 224, C₄₄ = 81.9, C₅₅ = 83.5, C₆₆ = 125, C₁₅ = 47.8, C₂₅ = −4.7, C₃₅ = 13.1, C₄₆ = −9.5.", "A polycrystal, by Hill's mean: bulk modulus 172 GPa, shear modulus 86.9 GPa, Young's modulus 223 GPa, Poisson's ratio 0.28."]}, "run_times": {"this_calculation": ["Our DFT code, PBE+D3 relaxation in a fixed cell for the elastic constants, 5 runs (12 atoms, 126 k-points): from 9 s (2 steps) to 58 s (7 steps) on 4 vCPUs, summing to 2.8 min.", "Our DFT code, PBE+D3 relaxation in a fixed cell for the elastic constants, 4 runs (12 atoms, 126 k-points): from 7 s to 24 s (both of those: 5 steps) on 16 vCPUs, summing to 56 s.", "Together these used 26 vCPU-minutes."]}}